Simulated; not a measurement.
{"formula": "LaSn2Ge", "space_group": "P4/mmm", "property": "relaxed structure and formation energy", "method": {"name": "r²SCAN", "program": "dft", "known_error": "On alloys and other crystals with few anions or none in our tests, it missed measured formation enthalpies by 0.05 eV per atom and volumes by 1.5% on average. Its competing phases and elements may have used any of our builds. Put on one zero, their energies agreed within 0.13 meV per atom in nine of ten, but about one magnetic run in fifty ended in another state."}, "notes": ["A learned potential took the relaxation's first steps, and DFT finished it. No distortion of lower symmetry was looked for, except any that an order of spins or orbitals brings, so the crystal may be unstable against one.", "The values with spin–orbit coupling rest on a further run, with no atom moved. All the others leave it out.", "The hull is built from a list of measured and predicted phases of these elements, in the same method. Most of those were relaxed by a learned potential and then loosely by DFT, which in a few left the potential's cell as it was.", "The states at the Fermi level are averaged over about 0.1 eV.", "The formation energy is relative to double hcp La, grey Sn and diamond Ge.", "Our list of phases has no other structure of this formula, so none was compared.", "r²SCAN puts grey tin, the reference for Sn, about 0.1 eV per atom too far below white tin, the metal (against the real difference in Mehl et al., arXiv:2010.07168). So a metal's formation energy can be about 0.1 eV too high for each Sn atom, as our fit to measured intermetallics also finds, with a wide scatter. That changes its energy above the hull only where elemental Sn is a competing phase."], "values": {"formation_energy_eV_per_atom": -0.487, "energy_above_hull_meV_per_atom": 80, "cohesive_energy_eV_per_atom": 4.07, "band_gap_eV": 0.0, "states_at_fermi_level_per_eV_per_atom": 0.57, "unenhanced_sommerfeld_coefficient_mJ_per_K2_per_mol_of_atoms": 1.35, "density_g_per_cm3": 7.24, "volume_Å3_per_atom": 25.73, "magnetic_order": "none", "formation_energy_with_spin_orbit_eV_per_atom": -0.488, "band_gap_with_spin_orbit_eV": 0.0, "states_at_fermi_level_with_spin_orbit_per_eV_per_atom": 0.59, "dimensions_of_bonding": 3, "is_polar": false, "nearest_neighbours_Å": {"La–Ge": 3.24, "Sn–Sn": 3.24}, "neighbours": {"La": "4 Ge at 3.24 Å and 8 Sn at 3.36 Å [cuboctahedron]", "Sn": "4 Sn at 3.24 Å, 4 La at 3.36 Å and 4 Ge at 3.36 Å", "Ge": "4 La at 3.24 Å and 8 Sn at 3.36 Å [cuboctahedron]"}, "lowest_mixture_of_other_formulas": [{"formula": "La2Sn5", "space_group": "Cmmm", "share_of_atoms": 0.398, "formation_energy_eV_per_atom": -0.641, "structure_is_from": "the Materials Project"}, {"formula": "La6Ge11", "space_group": "P2_1/c", "share_of_atoms": 0.386, "formation_energy_eV_per_atom": -0.808, "structure_is_from": "the Materials Project"}, {"formula": "Sn", "share_of_atoms": 0.216}], "energy_above_that_mixture_meV_per_atom": 80}, "structure": {"cell": {"a": 4.582, "c": 4.904}, "sites": [["La", "1a", 0, 0, 0], ["Sn", "2e", 0, 0.5, 0.5], ["Ge", "1c", 0.5, 0.5, 0]], "relaxed_in": "r²SCAN", "before_relaxation": {"source": "a calculated one from the Alexandria database", "space_group": "P4/mmm", "cell": {"a": 4.602, "c": 4.896}, "sites": [["La", "1a", 0, 0, 0], ["Sn", "2e", 0, 0.5, 0.5], ["Ge", "1c", 0.5, 0.5, 0]]}}, "notes_on_the_results": {"notes": ["No lower state came from starting with parallel or opposed spins."]}, "run_times": {"relaxation_and_ground_state": ["The learned potential PET-MAD, first guess at the structure, which DFT may not use (4 atoms): 16 s on 4 vCPUs (AMD EPYC).", "r²SCAN single point, 12 runs: from 5 s (4 atoms, 320 k-points, light settings) to 24 s (8 atoms, 192 k-points, spin-polarised, light settings) on 4 vCPUs (AMD EPYC), summing to 2.1 min.", "r²SCAN relaxation (4 atoms, 360 k-points, 4 steps): 10 s on 4 vCPUs (AMD EPYC).", "r²SCAN relaxation (4 atoms, 2,000 k-points, 4 steps): 12 s on 16 vCPUs (AMD EPYC).", "r²SCAN single point with band energies (4 atoms, 432 k-points, bands at 209 k-points): 14 s on 4 vCPUs (AMD EPYC).", "r²SCAN single point with density of states (4 atoms, 1,372 k-points): 13 s on 4 vCPUs (AMD EPYC).", "r²SCAN+SOC single point with density of states (4 atoms, 1,372 k-points): 13 s on 16 vCPUs (AMD EPYC).", "Together these used 19 vCPU-minutes."]}}